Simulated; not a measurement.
{"title": "A matched pair for the selective deposition of HfO₂: HfCp(NMe₂)₃, with pyridine as the inhibitor, on W(110) and on Si₃N₄", "precursor": "HfCp(NMe₂)₃ [(cyclopentadienyl)tris(dimethylamido)hafnium]", "inhibitor": "pyridine", "co-reactant": "H₂O [water]", "series": ["Selective deposition: each precursor, after pyridine, on two surfaces. The first is bare W(110), and the second is amorphous Si₃N₄ with 4.3 NH₂ and 4.3 NH per nm²", "Selective deposition: HfCp(NMe₂)₃ [(cyclopentadienyl)tris(dimethylamido)hafnium], after each inhibitor, on two surfaces. The first is bare W(110), and the second is amorphous Si₃N₄ with 4.3 NH₂ and 4.3 NH per nm²"], "method": "Plane-wave PAW DFT, on periodic slabs. Learned potentials quenched any glass and proposed the poses and paths, and r²SCAN+rVV10 refined the lowest, so it gives the structures, bond lengths and charges. The other functionals' energies are single points on those structures, with hybrids only where the slab has a gap. A lower pose or path may exist, and only a few sorts of first reaction were searched. On a layer those were up to three sorts at what is left of the surface, and one attack on the inhibitor.", "known_errors": "Such calculations failed our test of whether they predict a measured selectivity. A kinetic rule, which we fixed beforehand, turned their energies into a call of growth on one surface, on the other, or with no selectivity. It was right for 22 of 50 published cases (44%), where always saying “no selectivity” is right for 25. Of the 25 selective cases it got 6 and had 3 backwards, and it called 9 of the other 25 selective. Where all the functionals agreed it was right for 19 of 38. On 24 further cases it got 11, as does that same guess. This tests the slabs, the energies and that rule together, and says nothing of any one energy's accuracy. The simpler comparisons of rates that are given here weren't tested themselves, and neither they nor the methods' agreement should be read as a forecast of whether or where a film grows. Each surface is one small, ideal patch, which is taken to stay as it is. A rate is that of the most reactive site that was found, however scarce, so a face with few such sites can seem as reactive as one with many. Steps, grain boundaries, dirt, later reactions, the precursor's decomposition in the gas and the growth of nuclei are left out, so a ratio of first steps' rates isn't a film's selectivity. This method's transition states missed our check against measurements: r²SCAN+rVV10 put 18 of 19, mostly of small molecules on silicon and metals, lower against the gas than experiments do, and was off by 0.38 eV on average (76% of their mean size, or 3.7 decades in a rate at 250 °C), and rev-vdW-DF2 by 0.30 eV (59%). A second check judged r²SCAN+rVV10's mean errors by pass marks that we fixed beforehand. Its measurements are mostly of small molecules, and its desorptions mostly of weakly bound ones, near 200 K. The 55 free-energy barriers to desorption from metals were 22% off, mostly too high, which passes, but is no better than guessing one value for all (rev-vdW-DF2 was 30% off, mostly too low, and misses). Without Au and Ag r²SCAN+rVV10's error is 32%, which would miss. The 31 on bare oxides and graphite were 18% off, which passes (rev-vdW-DF2 was 29% off, and misses). The 20 prefactors of desorption were 1.5 decades off, mostly too high, which only just passes, but is no better than guessing one value for all. The 16 free-energy barriers to a first reaction on metals were 26% off, mostly too low, which misses (rev-vdW-DF2 was 26% off, mostly too low, and misses). The 14 free-energy barriers to a layer's decomposition on metals were 51% off, mostly too high, which misses, and is no better than guessing one value for all (rev-vdW-DF2 was 50% off, and misses). The worst was four times too high, in a perfect layer that left its fragments no free site, and 3 more layers gave no value. The 10 chances that a precursor reacts at a collision were 4.2 decades off, too high in 8, which misses, and is no better than guessing one value for all (rev-vdW-DF2 was 4.0 decades off, too high in 8, and misses). About half of those references are our estimates from the dose that saturates a face, whereas the calculation is for its best site. The 12 chances that H₂ or CH₄ reacts at a collision with a metal were 1.6 decades off, too high in 12, which passes (rev-vdW-DF2 was 1.0 decades off, too high in 10, and passes). The 43 full layers' densities were 27% off, which misses. On metals the outcome was right for 42 of 43 molecules that react on heating, and 18 of 27 that leave whole, which misses. Another 5 of its slowest cases hadn't ended. No rate was checked for a precursor of Mo, Ru or Hf, on a native oxide, or for any precursor on a layer. The Si₃N₄ slab isn't in its lowest form. The values here count from the slab as it was prepared, unless they say otherwise.", "definitions": "Energies are electronic ones, in eV, with no zero-point term. A binding energy, a top and a reaction energy count from the surface and the molecule apart, and are negative where they lie lower. A reaction's top is its highest saddle, or what stands in for one, and its products may lie higher still. Its barrier is that top above the whole molecule's bound state, as it's given. No barrier was searched between that state and the gas or a path's start, so the desorption barrier is taken as the binding's size. A reaction's values are those of the site where its path was followed, and its product may lie lower at another. A table of the fastest reaction's rates takes each method's own fastest at each temperature. But on a layer each reaction's way in from the gas was followed too, and gives the top where it's the harder step. A layer's loss counts from the intact layer, with any co-reactant apart. It's that of one of the better-held molecules, so a weaker one may go sooner, and the last ones later. A method that has no value for it is given r²SCAN+rVV10's in the fates. Those and the uptakes are a freshly dosed layer's, before any co-reactant. A star marks what is bound to the surface, and ·H a molecule or ligand that has taken up a hydrogen.", "rates": {"about": "Rates are by transition-state theory, from each named method's energies on r²SCAN+rVV10's structures, with a value for each temperature. The spread is the range of the methods' logarithms. rev-vdW-DF2 and optB88-vdW are close kin, so their agreement shows little. Gases are ideal, with their translation, rigid rotation, symmetry number and spin. Calculated vibrations are r²SCAN+rVV10's harmonic ones, of the whole molecule and of the surface's light atoms that it engages. A small imaginary one counts as real, and any under 50 cm⁻¹ is raised to that. Estimated vibrations come from a rule of ours, which turns a gas's rigid motions into soft vibrations and is fitted to calculated ones, so their prefactors are only typical ones. On 919 calculated states, most of them outside that fit, it misses the free energy's thermal part by 12% on average (about 13-fold in a rate at 280 °C), and by far more with bulky ligands, so it's shifted to match a like calculated state where there is one. For a bulky precursor that is bonded or reacting on an insulator's layer, that shift instead comes from fits of ours to how tightly its structure is held, made on about 4,000 calculated states. With each face left out in turn, they miss those states' thermal part by 5% on average (about threefold in a rate at 250 °C). They're less sure in the most crowded states, and at a top that is no saddle. On a conductor's layer the same fits are used, and are less sure, since they were made on insulators. They're corrected there by half of their mean miss on the clean face, for that precursor or else for others. Every site is taken to cover 0.2 nm², to match the calculated one, to ignore its neighbours and to trap each molecule that strikes it while it's empty. Desorption follows from that by detailed balance. “At once” marks a constant over kT/h, about 10¹³ s⁻¹, where this theory fails and no spread is given. A reaction's rate is how fast an unreacted site is converted for good, if that were its only reaction. A product can fall back until its by-product leaves, or until a further step uses it up, which is assumed to take a second. Only the time that a site spends unreacted is counted, so a rate can exceed that step's. A layer's group that leaves as a molecule counts as lost only once it's in the gas. An H atom that splits off an arriving molecule on a metal is assumed not to return. The rate includes the wait for a molecule, so it can't exceed the collisions, and methods that all reach that limit may still differ on the barrier. Tunnelling, other conformers and a weakly bound molecule's free gliding are left out, so the spread isn't the whole error. These are single steps on an ideal face, and not rates of growth.", "celsius": [150, 250, 350], "pressures_Pa": {"precursor": 10, "inhibitor": 100, "co-reactant": 100}}, "surfaces": {"W(110)": {"is": "bare W(110)", "work_function_eV": {"r²SCAN+rVV10": 4.99}}, "Si₃N₄": {"is": "amorphous Si₃N₄ with 4.3 NH₂ and 4.3 NH per nm²", "note": "This is one patch of 1.2 nm² of one glass, whose sites differ from each other and from other patches'. Its top has tetrahedra that share an edge, which may be unusually reactive.", "slab's_band_edges_from_the_vacuum_eV": {"r²SCAN+rVV10": {"highest_filled": -4.53, "lowest_empty": -0.76}, "HSE06-D3(BJ)": {"highest_filled": -5.15, "lowest_empty": -0.75}}}}, "precursor_on_the_clean_surfaces": {"W(110)": {"cell": "1.13 nm², 64 atoms before the gas, 3×3 k-points and 510 eV", "doubts": ["Some of these results are doubtful; see the notes after them."], "whole_molecule": {"held_by": "3 bonds between its Hf and the face's W, 7 bonds between its C and the face's W and 2 bonds between its N and the face's W", "shortest_distances_Å": {"its Hf to the face's W": 2.91, "its C to the face's W": 2.22, "its N to the face's W": 2.3}, "its_most_stretched_bond": "Hf–C, by 90%", "bader_charge_of_the_bound_molecule_e": -1.34, "binding_energy_eV": {"r²SCAN+rVV10": -4.46, "rev-vdW-DF2": -3.85, "optB88-vdW": -3.6, "spread": "0.86 eV (19%)"}, "vibrations": "calculated", "desorption": {"log10_prefactor_per_second_at_250_C": 22.3, "log10_rate_constant_per_second": {"r²SCAN+rVV10": [-31.5, -21.2, -14.2], "rev-vdW-DF2": [-24.2, -15.3, -9.3], "optB88-vdW": [-21.2, -12.9, -7.2], "spread": [10.3, 8.3, 7.0]}}}, "fastest_reaction_by_r²SCAN+rVV10_at_250_C": {"equation": "HfCp(NMe₂)₃ → C₁₁H₂₂HfN₃* + H*, by C–H scission", "doubts": ["Its top is the highest structure on the lowest way through all that DFT's search calculated, and may be no true saddle.", "Some of these results are doubtful; see the notes after them."], "sort": "scission of one of its C–H bonds", "lengths_at_its_top_Å": {"C–H, parting": 1.48}, "bader_charge_of_the_gas's_atoms_at_its_end_e": -2.16, "barrier_eV": {"r²SCAN+rVV10": 0.51, "rev-vdW-DF2": 0.52, "optB88-vdW": 0.62, "spread": "0.11 eV (22%)"}, "vibrations": "calculated", "log10_prefactor_per_second_at_250_C": 12.9, "notes_on_the_results": {"doubts": ["An approximate top stands in for its transition state, so its rate is rough.", "On its path the molecule comes near its periodic image, so the values include that contact."]}}, "log10_rate_of_the_fastest_reaction_per_site_per_second": {"r²SCAN+rVV10": [4.1, 4.1, 4.0], "rev-vdW-DF2": [4.1, 4.1, 4.0], "optB88-vdW": [4.1, 4.1, 4.0], "spread": [0.0, 0.0, 0.0]}, "other_reactions": [{"equation": "HfCp(NMe₂)₃ → Hf(C₅H₅)(NMe₂)₂* + NMe₂*", "doubts": ["Some of these results are doubtful; see the notes after them."], "notes_on_the_results": {"doubts": ["On its path the molecule comes near its periodic image, so the values include that contact.", "Its reaction energy is that of a lower form of the product, to which no way was calculated."]}}, {"equation": "HfCp(NMe₂)₃ → Hf(NMe₂)₃* + C₅H₅*", "no_result": "DFT followed it, but its top, its product or its rate was unsound, so its values are left out. As calculated it wasn't clearly faster than those that are given, though it might be."}], "notes_on_the_results": {"doubts": ["The bound molecule comes within 2.2 Å of its periodic image, so its energy includes that contact.", "The bound molecule has a bond far longer than in the gas (Hf–C, by 90%), so it's only loosely called whole. Its binding, and the barriers that count from it, are those of a molecule that has already opened or partly come apart."]}}, "Si₃N₄": {"cell": "1.16 nm², 105 atoms before the gas, 1×1 k-points and 510 eV", "doubts": ["Some of these results are doubtful; see the notes after them."], "whole_molecule": {"held_by": "1 hydrogen bond between its N and the face's H", "shortest_distances_Å": {"its N to the face's H": 2.15}, "bader_charge_of_the_bound_molecule_e": 0.0, "binding_energy_eV": {"r²SCAN+rVV10": -1.09, "rev-vdW-DF2": -0.96, "optB88-vdW": -1.28, "HSE06-D3(BJ)": -1.22, "ωB97M-V": -1.21, "spread": "0.32 eV (29%)"}, "vibrations": "calculated", "desorption": {"log10_prefactor_per_second_at_250_C": 19.2, "log10_rate_constant_per_second": {"r²SCAN+rVV10": [7.5, 9.8, 11.3], "rev-vdW-DF2": [9.1, 11.1, 12.3], "optB88-vdW": [5.3, 8.0, 9.8], "HSE06-D3(BJ)": [6.1, 8.6, 10.3], "ωB97M-V": [6.1, 8.6, 10.3], "spread": [3.8, 3.1, 2.5]}}}, "fastest_reaction_by_r²SCAN+rVV10_at_250_C": {"equation": "N–H* + HfCp(NMe₂)₃ → N–Hf(C₅H₅)(NMe₂)₂* + HNMe₂", "sort": "exchange of its NMe₂ with the face's N–H", "lengths_at_its_top_Å": {"N–H, parting": 1.25, "H–N, forming": 1.35, "Hf–N, forming": 2.56}, "barrier_eV": {"r²SCAN+rVV10": 0.61, "rev-vdW-DF2": 0.66, "optB88-vdW": 0.67, "HSE06-D3(BJ)": 0.62, "ωB97M-V": 0.67, "spread": "0.06 eV (10%)"}, "reaction_energy_with_the_by_product_in_the_gas_eV": {"r²SCAN+rVV10": -0.83, "rev-vdW-DF2": -0.72, "optB88-vdW": -0.96, "HSE06-D3(BJ)": -1.06, "ωB97M-V": -1.0, "spread": "0.34 eV (41%)"}, "desorption_barrier_of_the_by_product_eV": {"r²SCAN+rVV10": 0.34, "rev-vdW-DF2": 0.2, "optB88-vdW": 0.33, "HSE06-D3(BJ)": 0.26, "ωB97M-V": 0.4, "spread": "0.20 eV (59%)"}, "vibrations": "calculated", "log10_prefactor_per_second_at_250_C": 11.1}, "log10_rate_of_the_fastest_reaction_per_site_per_second": {"r²SCAN+rVV10": [1.5, 0.4, -0.4], "rev-vdW-DF2": [-0.6, -1.3, -1.8], "optB88-vdW": [3.0, 1.6, 0.7], "HSE06-D3(BJ)": [2.8, 1.5, 0.6], "ωB97M-V": [2.2, 1.0, 0.2], "spread": [3.6, 2.9, 2.5]}, "other_reactions": [{"equation": "N–H* + HfCp(NMe₂)₃ → N–Hf(NMe₂)₃* + CpH", "doubts": ["Some of these results are doubtful; see the notes after them."], "r²SCAN+rVV10": {"reaction_energy_with_the_by_product_in_the_gas_eV": -0.12}, "notes_on_the_results": {"doubts": ["On its path the molecule comes near its periodic image, so the values include that contact."]}}, {"equation": "HfCp(NMe₂)₃ → HfC₁₁H₂₃N₃*, with new covalent bonds", "no_result": "DFT followed it, but its top, its product or its rate was unsound, so its values are left out. As calculated it wasn't clearly faster than those that are given, though it might be."}], "notes_on_the_results": {"doubts": ["The search for poses also met a reacted state at about -1.5 eV in r²SCAN+rVV10, below the bound molecule and every product on the surface that is given. No path to it is given, so the molecule may be held more firmly than these values and rates suggest."]}}}, "inhibitor_on_the_clean_surfaces": {"W(110)": {"cell": "1.13 nm², 64 atoms before the gas, 3×3 k-points and 510 eV", "whole_molecule": {"held_by": "1 bond between its N and the face's W and 9 bonds between its C and the face's W", "shortest_distances_Å": {"its N to the face's W": 2.08, "its C to the face's W": 2.19}, "its_most_stretched_bond": "N–C, by 6%", "bader_charge_of_the_bound_molecule_e": -1.25, "binding_energy_eV": {"r²SCAN+rVV10": -3.34, "rev-vdW-DF2": -2.88, "optB88-vdW": -2.62, "spread": "0.72 eV (22%)"}, "vibrations": "calculated", "desorption": {"log10_prefactor_per_second_at_250_C": 18.5, "log10_rate_constant_per_second": {"r²SCAN+rVV10": [-21.6, -13.9, -8.7], "rev-vdW-DF2": [-16.1, -9.5, -5.0], "optB88-vdW": [-12.9, -6.9, -2.9], "spread": [8.7, 7.0, 5.8]}}}, "fastest_reaction_by_r²SCAN+rVV10_at_250_C": {"equation": "pyridine → C₅H₄N* + H*, by C–H scission", "doubts": ["Some of these results are doubtful; see the notes after them."], "sort": "scission of one of its C–H bonds", "lengths_at_its_top_Å": {"C–H, parting": 1.65}, "bader_charge_of_the_gas's_atoms_at_its_end_e": -1.91, "barrier_eV": {"r²SCAN+rVV10": 0.79, "rev-vdW-DF2": 0.72, "optB88-vdW": 0.75, "spread": "0.07 eV (9%)"}, "top_eV": {"r²SCAN+rVV10": -2.56, "rev-vdW-DF2": -2.16, "optB88-vdW": -1.87, "spread": "0.69 eV (27%)"}, "reaction_energy_eV": {"r²SCAN+rVV10": -3.61, "rev-vdW-DF2": -3.11, "optB88-vdW": -2.83, "spread": "0.78 eV (22%)"}, "vibrations": "calculated", "log10_prefactor_per_second_at_250_C": 13.5, "notes_on_the_results": {"doubts": ["By r²SCAN+rVV10 at 250 °C its H could return within a second, so its rate holds only if that H is carried off."]}}, "log10_rate_of_the_fastest_reaction_per_site_per_second": {"r²SCAN+rVV10": [5.2, 5.4, 5.4], "rev-vdW-DF2": [5.4, 5.4, 5.4], "optB88-vdW": [5.3, 5.4, 5.4], "spread": [0.2, 0.0, 0.0]}}, "Si₃N₄": {"cell": "1.16 nm², 105 atoms before the gas, 1×1 k-points and 510 eV", "whole_molecule": {"held_by": "1 bond between its N and the face's Si", "shortest_distances_Å": {"its N to the face's Si": 2.22}, "bader_charge_of_the_bound_molecule_e": 0.0, "binding_energy_eV": {"r²SCAN+rVV10": -0.68, "rev-vdW-DF2": -0.63, "optB88-vdW": -0.75, "HSE06-D3(BJ)": -0.72, "ωB97M-V": -0.72, "spread": "0.12 eV (18%)"}, "vibrations": "calculated", "desorption": {"log10_prefactor_per_second_at_250_C": 17.0, "log10_rate_constant_per_second": {"r²SCAN+rVV10": [10.3, 11.6, 12.4], "rev-vdW-DF2": [10.9, 12.1, 12.9], "optB88-vdW": [9.5, 10.9, 11.9], "HSE06-D3(BJ)": [9.8, 11.2, 12.1], "ωB97M-V": [9.8, 11.2, 12.1], "spread": [1.4, 1.2, 1.0]}}}, "reactions": "None was found, of the sorts that are searched."}}, "inhibitor_layers": {"W(110)": {"form": "a layer of C₅H₄N from pyridine, held by N–W and C–W bonds (pyridine → C₅H₄N* + ½ H₂)", "molecules_in_the_cell": 7, "molecules_per_nm2": 4.7, "height_Å": 5.1, "bonds_to_the_face": {"N–W": {"for_each_molecule": 1.6, "mean_Å": 2.21}, "C–W": {"for_each_molecule": 2.1, "mean_Å": 2.31}}, "share_of_the_face_hidden_from_above": 0.95, "widest_opening_from_above_Å": 1.1, "widest_opening_with_one_missing_Å": 2.1, "energy_of_adding_the_first_eV": {"r²SCAN+rVV10": -2.52, "rev-vdW-DF2": -2.24, "optB88-vdW": -2.05, "spread": "0.47 eV (19%)"}, "loss_by_H₂O": {"equation": "C₅H₄N* + H₂O → pyridine + OH*", "doubts": ["Some of these results are doubtful; see the notes after them."], "reaction_energy_with_the_by_product_in_the_gas_eV": {"r²SCAN+rVV10": 0.37, "rev-vdW-DF2": 0.43, "optB88-vdW": 0.53, "spread": "0.16 eV (43%)"}, "vibrations": "calculated", "notes_on_the_results": {"doubts": ["Its path passes through a minimum at -1.53 eV in r²SCAN+rVV10, and its rate includes the wait there, with another state's vibrations standing in for that minimum's.", "The layer is crowded, in that its weakest molecule gains 1.6 eV less than a lone one in r²SCAN+rVV10. Any one molecule's loss can relieve that, so a fast loss may only thin the layer."]}}}, "Si₃N₄": {"no_layer": "No layer was built, since by r²SCAN+rVV10 the whole molecule leaves within a second even at 100 °C, and no reaction that was found would leave a lasting product within an hour at 1 kPa and up to 400 °C."}}, "precursor_on_a_full_layer": {"W(110)": {"cell": "1.48 nm², with 154 atoms in the slab and its layer, 2×2 k-points and a cutoff of 510 eV", "not_searched": ["The clean face's reaction HfCp(NMe₂)₃ → Hf(NMe₂)₃* + C₅H₅* wasn't searched here."], "whole_molecule": {"held_by": "no bond or hydrogen bond, going by distances", "shortest_distances_Å": {"its C to an inhibitor's H": 2.51}, "height_of_its_Hf_above_the_undisturbed_layer's_highest_heavy_atom_Å": 3.7, "bader_charge_of_the_bound_molecule_e": 0.0, "binding_energy_eV": {"r²SCAN+rVV10": -0.71, "rev-vdW-DF2": -0.6, "optB88-vdW": -0.87, "spread": "0.27 eV (38%)"}, "vibrations": "estimated", "desorption": {"log10_rate_constant_per_second": {"r²SCAN+rVV10": [12.0, "at once", "at once"], "rev-vdW-DF2": ["at once", "at once", "at once"], "optB88-vdW": [10.0, 11.8, 12.9]}}}, "fastest_reaction_by_r²SCAN+rVV10_at_250_C": {"equation": "HfCp(NMe₂)₃ → C₁₁H₂₂HfN₃* + H*, by C–H scission", "doubts": ["Some of these results are doubtful; see the notes after them."], "sort": "scission of one of its C–H bonds", "lengths_at_its_top_Å": {"C–H, parting": 1.77}, "barrier_eV": {"r²SCAN+rVV10": 2.93, "rev-vdW-DF2": 3.05, "optB88-vdW": 3.2, "spread": "0.27 eV (9%)"}, "top_eV": {"r²SCAN+rVV10": 2.22, "rev-vdW-DF2": 2.45, "optB88-vdW": 2.33, "spread": "0.23 eV (10%)"}, "reaction_energy_eV": {"r²SCAN+rVV10": 0.7, "rev-vdW-DF2": 0.94, "optB88-vdW": 0.79, "spread": "0.24 eV (34%)"}, "vibrations": "estimated", "log10_prefactor_per_second_at_250_C": 10.7, "notes_on_the_results": {"doubts": ["Its product has a HfC₁₁H₂₂N₃ with no bond to the face or the layer. Whether that would stay wasn't calculated."]}}, "log10_rate_of_the_fastest_reaction_per_site_per_second": {"r²SCAN+rVV10": [-29.5, -24.7, -21.5], "rev-vdW-DF2": [-32.3, -27.0, -23.4], "optB88-vdW": [-30.8, -25.8, -22.4], "spread": [2.8, 2.3, 1.9]}}}, "precursor_on_a_layer_with_one_molecule_missing": {"W(110)": {"cell": "1.48 nm², with 144 atoms in the slab and its layer, 2×2 k-points and a cutoff of 510 eV", "doubts": ["Some of these results are doubtful; see the notes after them."], "not_searched": ["The clean face's reaction HfCp(NMe₂)₃ → Hf(NMe₂)₃* + C₅H₅* wasn't searched here."], "whole_molecule": {"held_by": "no bond or hydrogen bond, going by distances", "shortest_distances_Å": {"its H to an inhibitor's H": 2.23}, "height_of_its_Hf_above_the_undisturbed_layer's_highest_heavy_atom_Å": 2.9, "bader_charge_of_the_bound_molecule_e": -0.01, "binding_energy_eV": {"r²SCAN+rVV10": -0.86, "rev-vdW-DF2": -0.73, "optB88-vdW": -1.03, "spread": "0.30 eV (35%)"}, "vibrations": "estimated", "desorption": {"log10_prefactor_per_second_at_250_C": 19.1, "log10_rate_constant_per_second": {"r²SCAN+rVV10": [10.2, 11.9, 13.0], "rev-vdW-DF2": [11.8, "at once", "at once"], "optB88-vdW": [8.1, 10.2, 11.6], "spread": [3.7, null, null]}}}, "fastest_reaction_by_r²SCAN+rVV10_at_250_C": {"equation": "HfCp(NMe₂)₃ → C₁₁H₂₂HfN₃* + H*, by C–H scission", "doubts": ["Some of these results are doubtful; see the notes after them."], "sort": "scission of one of its C–H bonds", "lengths_at_its_top_Å": {"C–H, parting": 1.67}, "barrier_eV": {"r²SCAN+rVV10": 1.27, "rev-vdW-DF2": 1.37, "optB88-vdW": 1.41, "spread": "0.14 eV (11%)"}, "top_eV": {"r²SCAN+rVV10": 0.41, "rev-vdW-DF2": 0.65, "optB88-vdW": 0.38, "spread": "0.27 eV (66%)"}, "reaction_energy_eV": {"r²SCAN+rVV10": -0.26, "rev-vdW-DF2": -0.04, "optB88-vdW": -0.32, "spread": "0.28 eV (108%)"}, "vibrations": "estimated", "log10_prefactor_per_second_at_250_C": 10.9, "notes_on_the_results": {"doubts": ["By r²SCAN+rVV10 at 250 °C its H could return within a second, so its rate holds only if that H is carried off.", "Its product has a HfC₁₁H₂₂N₃ with no bond to the face or the layer. Whether that would stay wasn't calculated.", "The search took the layer to a lower form. Relaxed alone in r²SCAN+rVV10, it lies 0.17 eV lower for the reaction's top and 0.17 eV lower for the products on the surface, and those energies count from it. No barrier to the layer's change was calculated."]}}, "log10_rate_of_the_fastest_reaction_per_site_per_second": {"r²SCAN+rVV10": [-7.7, -7.1, -6.6], "rev-vdW-DF2": [-10.6, -9.4, -8.6], "optB88-vdW": [-7.4, -6.8, -6.4], "spread": [3.2, 2.6, 2.2]}, "notes_on_the_results": {"doubts": ["The search took the layer to a lower form. Relaxed alone in r²SCAN+rVV10, it lies 0.28 eV lower for the bound precursor, and that energy counts from it. No barrier to the layer's change was calculated."]}}}, "comparison": {"about": "These are calculated steps on ideal slabs, and no forecast of whether or where a film grows, even where the methods agree. A rule that we built on such steps called 22 of 50 published cases of selective deposition rightly (44%), where always saying “no selectivity” gets 25. What follows comes from the same states as the rates above. The precursor's uptake is how often an empty site gains it for at least a second. Where the bound molecule stays that long, every collision is assumed to count, less any that a calculated saddle before that state turns back. Otherwise it's the collisions times the chance of its likeliest reaction that leaves its central atom there. It has a range where a product can fall back or carry that atom off, or where the whole molecule, if it ignored its neighbours, would fill most sites but leaves within a second, as the further step that uses that state up takes a second or no time. Where r²SCAN+rVV10 has a by-product leave within that second, its calculated exit is the further step, and gives no range. By our own criterion the inhibitor stays where a lone molecule takes the layer's form within 100 s at 100 Pa, and then can't return to the gas within a second. A form that loses an H to a metal, or an acidic one to a bare metallic nitride's N or a metal's adsorbed O (whose hop to the metal is assumed), stays instead unless it's over 0.2 eV uphill in free energy, with that H adsorbed or gone as H₂ at 0.1 Pa, and always where we lack the H's energy. The layer is then taken to be complete, unless heat removes one of its molecules, or takes one over the top of a scission on a metal (other than a β hydrogen's), within a second, which may only thin it, and the precursor then has no rate. Nor has it where a form that wouldn't last crosses such a top, or loses one of two fragments other than H, sooner than it returns to the gas. Otherwise, where no form stays the surface is taken to be clean, though a few molecules may still break there, and where only another form does, whose layer wasn't calculated, the precursor has no rate. A layer is full by our own cut-off on what a further molecule gains, and a missing molecule's site is as it was before the inhibitor came. Further bonds, cross-links and reactions of a molecule's leftover ligands are left out, and only a few sorts of loss were searched. A form that has given off a by-product is assumed not to return, though on a hydroxylated oxide it might, by taking a neighbouring OH's proton.", "the_inhibitor's_fate": {"W(110)": {"note": "These leave out its decomposition, which has no calculated rate.", "r²SCAN+rVV10": ["stays unless it decomposes", "stays unless it decomposes", "stays unless it decomposes"], "rev-vdW-DF2": ["stays unless it decomposes", "stays unless it decomposes", "stays unless it decomposes"], "optB88-vdW": ["stays unless it decomposes", "stays unless it decomposes", "stays unless it decomposes"]}, "Si₃N₄": {"r²SCAN+rVV10": ["doesn't stay", "doesn't stay", "doesn't stay"], "rev-vdW-DF2": ["doesn't stay", "doesn't stay", "doesn't stay"], "optB88-vdW": ["doesn't stay", "doesn't stay", "doesn't stay"], "HSE06-D3(BJ)": ["doesn't stay", "doesn't stay", "doesn't stay"], "ωB97M-V": ["doesn't stay", "doesn't stay", "doesn't stay"]}}, "log10_of_the_precursor's_uptake_on_W(110)_over_that_on_Si₃N₄": {"without the inhibitor": {"r²SCAN+rVV10": [2.6, 3.7, 4.4], "rev-vdW-DF2": [4.7, 5.4, 5.8], "optB88-vdW": [1.1, 2.4, 3.3], "spread": [3.6, 3.0, 2.5]}}, "at_250_C": {"the inhibitor": "By r²SCAN+rVV10, on W(110) the inhibitor stays unless it decomposes, and on Si₃N₄ it doesn't stay. On W(110) H₂O removes a better-held molecule of the layer in about 10^1 s (C₅H₄N* + H₂O → pyridine + OH*, +0.4 eV), which may only thin it, as it's crowded. What that leaves can differ from the calculated gap. On W(110) no rate is given for the layer's loss by heat.", "without the inhibitor": "By r²SCAN+rVV10, on W(110) the precursor binds by 4.5 eV and stays, and is assumed to be taken up at every collision, which is an upper limit, as any barrier on its way in is left out. On W(110) its bound state already has a bond far longer than in the gas, and so is partly reacted. On Si₃N₄ the precursor is taken up by reacting (N–H* + HfCp(NMe₂)₃ → N–Hf(C₅H₅)(NMe₂)₂* + HNMe₂), at about 10^0 s⁻¹. On Si₃N₄ a reaction whose path wasn't found could be faster. Its calculated uptake is at least tenfold faster on W(110) by all 3 methods. It's over 1 s⁻¹ on both by r²SCAN+rVV10 and optB88-vdW."}}, "run_times": {"about": "Measured hours of all the calculations that this pair draws on, most of which other records share. A card is a GPU.", "programs": ["dft", "dft", "PET-MAD-S 1.6.0", "simple-dftd3 1.7"], "r²SCAN+rVV10": {"core_hours": 1259.76, "card_hours": 0.26}, "rev-vdW-DF2": {"core_hours": 151.67}, "optB88-vdW": {"core_hours": 152.69}, "HSE06-D3(BJ)": {"core_hours": 1.14, "card_hours": 0.07}, "ωB97M-V": {"core_hours": 2.32, "card_hours": 0.11}, "searches, and other runs": {"core_hours": 400.83, "card_hours": 0.17}}}